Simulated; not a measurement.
{"formula": "LaCuAs2", "space_group": "I4/mmm", "property": "optical response and colour of a metal", "method": {"name": "r²SCAN", "program": "dft", "known_error": "In our tests on 21 metals, its reflectance near 633 nm missed the measured one by 4 percentage points in the median, but by 19 to 28 in copper, TiN and AuAl₂, and in an earlier test by 38 in VN."}, "notes": ["The spectrum is that of independent particles, without local fields or spin–orbit coupling. The free electrons' damping isn't calculated, but taken as 0.1 eV. The transitions between bands are smeared by 0.1 eV, and their lifetimes, which would smooth peaks and dips, are left out.", "A reflectance is a flat surface's at normal incidence, and the colour is that of its mirror reflection in daylight. They and ε are means over polarisations. The film is free-standing and has that mean ε, and the sunlight is AM1.5G. The sphere is far smaller than the wavelength, and a value for a range is a mean over photon energy. The dip is the lowest clear local minimum from 390 to 750 nm, and its place is only rough.", "r²SCAN puts the filled d bands of Cu too high, so any transitions from them begin too low, in a true metal by some tenths of an eV. r²SCAN misplaces the f levels of La, so the transitions from or to them are unreliable.", "The lowest plasmon is taken as the first energy at which ε₁ rises through zero with an ε₂ under 2, or under 5 if that zero is sharp. The strongest peak of energy loss can lie far higher. Over 8 eV ε₁ often grazes zero, so the plasmon can be many eV wide, and another zero could have counted. Its energy hasn't been tested against measurement."], "values": {"unscreened_plasma_energy_of_free_electrons_eV": 4.72, "least_unscreened_plasma_energy_over_polarisations_eV": 0.9, "polarisation_of_plasmon_and_onset": "across c", "lowest_plasmon_eV": 14.74, "interband_onset_eV": null, "reflectance_percent": {"450 nm": 43, "550 nm": 41, "633 nm": 43, "650 nm": 43}, "permittivity_at_633_nm": {"ε1": 5.9, "ε2": 11}, "dip_in_reflectance": {"wavelength_nm": 480, "reflectance_percent": 41}, "interband_ε2": {"0.5 eV": 28, "0.75 eV": 20, "1 eV": 12, "1.25 eV": 10, "1.5 eV": 10, "2 eV": 11, "3 eV": 16, "5 eV": 8.9}, "colour_CIELAB": {"L*": 70, "a*": 2, "b*": -2, "C*": 3}, "sunlight_absorbed_by_an_opaque_piece_percent": 49, "daylight_through_a_10_nm_film_percent": 35, "width_of_hyperbolic_range_eV": 0.88, "absorption_of_a_small_sphere_in_water_um2_per_um3": {"400 to 700 nm": 14, "700 to 1350 nm": 6.9}, "mean_interband_ε2_from_800_to_2500_nm": 16}, "structure": {"cell": {"a": 4.015, "c": 20.692}, "sites": [["La", "4e", 0, 0, 0.1185], ["Cu", "4d", 0, 0.5, 0.25], ["As", "4c", 0, 0.5, 0], ["As", "4e", 0, 0, 0.321]], "relaxed_in": "r²SCAN", "starting_structure": "a calculated one from the Alexandria database"}, "ground_state": {"method": "r²SCAN", "program": "dft", "energy_above_hull_meV_per_atom": 7, "magnetic_order": "none"}, "notes_on_the_results": {"notes": ["The free electrons' plasma energy is 4.72 eV (5.8 across c and 0.9 along c). The plasmon is given for light polarised across c, where the crystal conducts best. That polarisation's ε₁ first rises through zero at 1.89 eV, but with an ε₂ of 12 that is too damped to count as a plasmon. The lowest zero that is sharp, or has little loss, is the plasmon at 14.74 eV.", "Up to 8 eV, the mean ε₂ of the transitions between bands has local peaks of 31 at 0.6 eV and 16 at 3.0 eV. For light polarised across c, the ε₂ of the transitions between bands is already over 1 at 0.3 eV, the lowest energy that is looked at, so no onset is given. A clear window, in which it stays under 1 just above the plasmon, is looked for only where the plasmon lies under 5 eV.", "The absorption of a small sphere of it in water has no strong, clear peak between 0.5 and 5 eV, but rises to 54 μm² per μm³ by 5 eV. The sphere's plasmon needs ε₁ near −3.5 and a small ε₂.", "From 0.3 eV, the lowest energy that is looked at, to 1.18 eV the crystal is hyperbolic: ε₁ is negative for one polarisation and positive for another, and in both larger in size than ε₂. The loss matters least at 0.32 eV, where ε is −248 + 116i across c and 17 + 7.5i along c. Its upper end is set by the negative ε₁, and just beyond it ε is −14 + 14i across c.", "The remaining notes are on the crystal's structure and ground state.", "The crystal lies 7 meV per atom above another structure of this formula, one built by analogy in space group Fmm2."]}, "run_times": {"this_property": ["r²SCAN single point with independent-particle optics (8 atoms, 512 k-points, 133 bands, k·p interpolation between the k-points): 96 s on 4 vCPUs (Intel Xeon)."]}}